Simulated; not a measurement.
{"formula": "Sr(N3)2", "space_group": "Fddd", "property": "relaxed structure and ground state", "method": {"name": "r²SCAN+D3", "program": "dft", "in_general": "The crystal is relaxed with density functional theory in a plane-wave PAW code, using r²SCAN+D3, with spin. That is r²SCAN, a meta-GGA functional, with the D3(BJ) correction for dispersion forces. DFT starts from a learned potential's guess (PET-MAD or PET-OMat) where that lies near the starting structure, and from the starting structure too where the guess goes far. A few collinear magnetic orders are tried wherever a moment survives, and the relaxation keeps the starting symmetry unless such an order lowers it. All this is at 0 K, for perfectly ordered crystals, without zero-point energy, spin–orbit coupling or a Hubbard U. D3 adds an attraction between pairs of atoms, whose strength goes by their elements and their numbers of neighbours. It is used with Becke–Johnson damping and without its three-body term. D4 has one, but its pair terms differ too, since they depend on charges and have other fitted numbers. In the binding between layers, chains or molecules, that difference outweighed the triples in about half of 38 crystals that we compared. For some elements the pairs' strength can change abruptly with the number of neighbours, which put steps of up to 75 meV per atom in the energies of their measured crystals as we scaled the cells. Such steps turned up with Cr, Mn, Fe, Co, Ni, Ge, Mo, Tc, Ru, Pd, In, Sn, W, Re, Tl and Pb, though seldom with some of them.", "caveats": ["r²SCAN makes azides too stable beside N₂. In our tests without dispersion, 11 metal azides all came out below their measured formation enthalpies (Gray and Waddington, 1956, Proc. R. Soc. Lond. A 235, 106), by 0.5 to 1.1 eV for each N₃ group. So an azide can seem stable though the real one would release energy by giving off N₂."]}, "notes": ["r²SCAN makes azides too stable beside N₂. In our tests without dispersion, 11 metal azides all came out below their measured formation enthalpies (Gray and Waddington, 1956, Proc. R. Soc. Lond. A 235, 106), by 0.5 to 1.1 eV for each N₃ group. So an azide can seem stable though the real one would release energy by giving off N₂."], "values": {"volume_Å3_per_atom": 14.69, "density_g_per_cm3": 2.77, "formation_energy_eV_per_atom": -0.273, "band_gap_eV": 4.12, "least_direct_gap_eV": 4.18, "magnetic_order": "none"}, "structure": {"origin_choice": 2, "cell": {"a": 6.098, "b": 11.546, "c": 11.681}, "sites": [["Sr", "8a", 0.125, 0.125, 0.125], ["N", "16g", 0.125, 0.125, 0.5001], ["N", "32h", 0.0198, 0.3085, 0.9985]], "relaxed_in": "r²SCAN+D3", "starting_structure": "a measured one from the Crystallography Open Database", "before_relaxation": {"space_group": "Fddd", "origin_choice": 2, "cell": {"a": 6.12, "b": 11.546, "c": 11.826}, "sites": [["Sr", "8a", 0.125, 0.125, 0.125], ["N", "16g", 0.125, 0.125, 0.4996], ["N", "32h", 0.0222, 0.3099, 0.9991]]}}, "measured": ["Measured at an unlisted temperature: a = 6.120 Å, b = 11.546 Å and c = 11.826 Å (Reckeweg and Simon, Zeitschrift für Naturforschung B 58, 1097, 2003; COD 7222771). The relaxed volume is 1.6% smaller. In the measured cell, the relaxed fractional coordinates put every atom within 0.03 Å of its measured place."], "notes_on_the_results": {"notes": ["Relaxed Sr(N₃)₂: space group Fddd, 14 atoms in the primitive cell, 14.69 Å³ per atom, 2.77 g/cm³", "Neighbours: Sr has 8 N (4 at 2.66 and 4 at 2.71 Å) [SrN₈ square antiprism; 4 more N at 3.38 Å]. N1 has 2 N at 1.17 Å (178° apart). N2 has 1 N at 1.17 Å and 2 Sr at 2.66 and 2.71 Å.", "Formation energy: −0.273 eV per atom, from fcc Sr (space group Fm-3m, ferromagnetic in r²SCAN+D3, unlike the real metal; the moments lower it by about 8 meV per atom) and N₂ molecules.", "Magnetism: no moments survive from a start with parallel spins.", "Band gap (r²SCAN+D3): 4.12 eV, indirect, from the zone-boundary point k = (0.5, 0.5, 0.5) to Γ. The least direct gap is 4.18 eV, at Γ. Here k is in the reciprocal axes of the conventional cell."]}, "run_times": {"this_calculation": ["r²SCAN+D3 single point, 2 runs (14 atoms): 8 s (45 k-points, spin-polarised) and 17 s (6×6×6 k-mesh) on 4 vCPUs (AMD EPYC).", "r²SCAN+D3 relaxation (14 atoms, 45 k-points, 6 steps): 7 s on 4 vCPUs (AMD EPYC).", "r²SCAN+D3 single point with band energies, 2 runs (14 atoms, 45 k-points): 11 s (bands at 11 k-points) and 24 s (bands at 57 k-points) on 4 vCPUs (AMD EPYC).", "s-dftd3, D3 dispersion energies at several volumes (14 atoms): 1 s on 4 vCPUs (Intel Xeon).", "Together these used 4.5 vCPU-minutes."]}}